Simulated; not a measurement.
{"formula": "SrAgGaGe2", "space_group": "I-4m2", "property": "optical response and colour of a metal", "method": {"name": "r²SCAN", "program": "dft", "known_error": "In our tests on 21 metals, its reflectance near 633 nm missed the measured one by 4 percentage points in the median, but by 19 to 28 in copper, TiN and AuAl₂, and in an earlier test by 38 in VN."}, "notes": ["The spectrum is that of independent particles, without local fields or spin–orbit coupling. The free electrons' damping isn't calculated, but taken as 0.1 eV. The transitions between bands are smeared by 0.1 eV, and their lifetimes, which would smooth peaks and dips, are left out.", "A reflectance is a flat surface's at normal incidence, and the colour is that of its mirror reflection in daylight. They and ε are means over polarisations. The film is free-standing and has that mean ε, and the sunlight is AM1.5G. The sphere is far smaller than the wavelength, and a value for a range is a mean over photon energy. The dip is the lowest clear local minimum from 390 to 750 nm, and its place is only rough.", "r²SCAN puts the filled d bands of Ag too high, so any transitions from them begin too low, in a true metal by some tenths of an eV.", "The lowest plasmon is taken as the first energy at which ε₁ rises through zero with an ε₂ under 2, or under 5 if that zero is sharp. The strongest peak of energy loss can lie far higher. Over 8 eV ε₁ often grazes zero, so the plasmon can be many eV wide, and another zero could have counted. Its energy hasn't been tested against measurement."], "structure": {"cell": {"a": 4.511, "c": 10.633}, "sites": [["Sr", "2a", 0, 0, 0], ["Ag", "2c", 0, 0.5, 0.25], ["Ga", "2d", 0, 0.5, 0.75], ["Ge", "4e", 0, 0, 0.3831]], "relaxed_in": "r²SCAN", "starting_structure": "a calculated one from the Alexandria database"}, "values": {"unscreened_plasma_energy_of_free_electrons_eV": 3.21, "polarisation_of_plasmon_and_onset": "none, as they are those of the mean ε", "lowest_plasmon_eV": 13.28, "interband_onset_eV": null, "reflectance_percent": {"450 nm": 53, "550 nm": 55, "633 nm": 52, "650 nm": 51}, "permittivity_at_633_nm": {"ε1": 6.8, "ε2": 22}, "dip_in_reflectance": {"wavelength_nm": 410, "reflectance_percent": 51}, "interband_ε2": {"0.5 eV": 50, "0.75 eV": 45, "1 eV": 23, "1.25 eV": 24, "1.5 eV": 19, "2 eV": 22, "3 eV": 16, "5 eV": 6.3}, "colour_CIELAB": {"L*": 79, "a*": -5, "b*": 1, "C*": 5}, "sunlight_absorbed_by_an_opaque_piece_percent": 45, "daylight_through_a_10_nm_film_percent": 19, "width_of_hyperbolic_range_eV": 0.0, "absorption_of_a_small_sphere_in_water_um2_per_um3": {"400 to 700 nm": 13, "700 to 1350 nm": 6.2}, "mean_interband_ε2_from_800_to_2500_nm": 31}, "ground_state": {"method": "r²SCAN", "program": "dft", "energy_above_hull_meV_per_atom": 46, "magnetic_order": "none"}, "notes_on_the_results": {"notes": ["The mean ε₁ first rises through zero at 1.05 eV, but with an ε₂ of 23 that is too damped to count as a plasmon. The lowest zero that is sharp, or has little loss, is the plasmon at 13.28 eV.", "Up to 8 eV, the mean ε₂ of the transitions between bands has a local peak of 25 at 2.3 eV. It is already over 1 at 0.3 eV, the lowest energy that is looked at, so no onset is given. A clear window, in which it stays under 1 just above the plasmon, is looked for only where the plasmon lies under 5 eV.", "At 633 nm, by axis, ε is 12 + 18i across c and −2.7 + 29i along c. Depending on the polarisation, it reflects 47% across c and 61% along c, a contrast of 14 points.", "Between 0.5 and 5 eV, a small sphere of it in water absorbs with its most prominent peak at 1.44 eV, where its cross-section for each volume is 8.2 μm² per μm³ and ε is 1.5 + 13i for the polarisation that absorbs most. By 5 eV that cross-section has risen further, to 86. The sphere's plasmon needs ε₁ near −3.5 and a small ε₂.", "From 0.62 eV to 1.38 eV, ε₁ is negative for one polarisation and positive for another, and that is the widest of several such stretches. But to count as hyperbolic it has to be larger in size than ε₂ in both, and no such range is 0.05 eV wide. Within that stretch it comes nearest at 0.88 eV, where ε is −24 + 32i across c and 18 + 25i along c."]}, "run_times": {"this_property": ["r²SCAN single point with independent-particle optics (5 atoms, 576 k-points, 73 bands, k·p interpolation between the k-points): 38 s on 4 vCPUs (AMD EPYC)."]}}